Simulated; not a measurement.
{"formula": "KBaFeO3", "space_group": "Cmce", "property": "electronic permittivity and Born charges", "method": {"name": "HSE06 perturbation theory, with the ions held, on the structure from r²SCAN+U (U = 2.5 eV on Fe), in its magnetic order", "program": "dft", "known_error": "In our tests of HSE06 on 15 magnetic insulators, beside four in which it gave no value or didn't finish, the electronic permittivity was typically 6% from the measured one, and no crystal's mean error was much over 10%, except in two compounds of Eu, whose values were 20 and 51% too high."}, "notes": ["The indices and the reflectance, at normal incidence, hold well below the gap and above the vibrations, and the polarisability is by Clausius and Mossotti's relation. A single permittivity is a mean over directions, and the single index and the reflectance follow from the mean electronic permittivity. The principal indices are listed lowest first, and the birefringence is their spread.", "Tensors have x along a and y in the plane of a and b, and a Born tensor is that of the atom at its site's listed position, with a row for each direction of the field. An element's sites are numbered in the structure's order.", "The structure's stability wasn't tested in HSE06.", "The remaining notes are on the crystal's structure and ground state.", "In our tests on oxides, the gap in r²SCAN with a U missed measured ones by 0.5 eV on average, and was about as often too wide as too narrow.", "r²SCAN+U can choose the wrong magnetic order, or give one to a crystal that really has none."], "values": {"electronic_permittivity": 3.38, "refractive_index": 1.84, "principal_refractive_indices": [1.82, 1.827, 1.865], "birefringence": 0.044, "reflectance_below_the_gap": 0.087, "electronic_polarisability_Å3_per_formula_unit": 11.3, "electronic_permittivity_tensor": [[3.34, 0, 0], [0, 3.31, 0], [0, 0, 3.48]], "born_charges_e": [{"site": "K", "mean": 1.21, "tensor": [[1.18, 0, 0], [0, 1.28, 0.03], [0, -0.02, 1.17]]}, {"site": "Ba", "mean": 2.61, "tensor": [[2.37, 0, 0], [0, 2.68, -0.1], [0, -0.16, 2.78]]}, {"site": "Fe", "mean": 2.54, "tensor": [[2.5, 0, 0], [0, 2.36, -0.06], [0, -0.28, 2.75]]}, {"site": "O1", "mean": -2.09, "tensor": [[-2.81, 0, 0.94], [0, -1.15, 0], [0.73, 0, -2.32]]}, {"site": "O2", "mean": -2.13, "tensor": [[-1.31, 0, 0], [0, -3.15, 0.38], [0, 0.64, -1.93]]}, {"site": "O3", "mean": -2.14, "tensor": [[-1.93, 0, 0], [0, -2.03, 0.37], [0, 0.4, -2.45]]}]}, "structure": {"cell": {"a": 5.813, "b": 11.56, "c": 12.803}, "sites": [["K", "8f", 0, 0.0479, 0.1416], ["Ba", "8f", 0, 0.1434, 0.5808], ["Fe", "8f", 0, 0.2304, 0.3365], ["O", "8e", 0.25, 0.2685, 0.25], ["O", "8f", 0, 0.0753, 0.3764], ["O", "8f", 0, 0.1703, 0.9511]], "relaxed_in": "r²SCAN+U (U = 2.5 eV on Fe)", "starting_structure": "a measured one from the Crystallography Open Database"}, "ground_state": {"method": "r²SCAN+U", "program": "dft", "energy_above_hull_meV_per_atom": 0, "magnetic_order": "antiferromagnetic"}, "run_times": {"this_property": ["HSE06 single point (48 atoms, 4 k-points, spin-polarised): 48 s on 16 vCPUs (AMD EPYC).", "HSE06 DFPT permittivity and Born charges with their ground state (48 atoms, 4 k-points, further k-points of its own for the field's response, spin-polarised): 7.7 min on 32 vCPUs (AMD EPYC).", "Together these used 4.3 vCPU-hours."]}}